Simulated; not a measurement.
{"reaction": "[SiO₂(OH)₂]²⁻ + C₂H₅NO₂ + H₂O ⇌ [Si(C₂H₄NO₂)(OH)₅]²⁻", "what": "Exchange of hydroxide, oxide or water for C₂H₅NO₂, to give Si(IV) with 1 × glycinate, at a net charge of −2", "ligand": {"name": "glycinate", "as_a_neutral_molecule": "C₂H₅NO₂", "SMILES_without_its_movable_protons,_and_with_its_donors_numbered": "[NH2:1]CC([O-:2])=[O:3]"}, "about": "An equilibrium in water at 25 °C and infinite dilution, of the sort that decides what wet etches, cleans and polishes dissolve and keep in solution. A complex here has one central atom, and is given in its lowest form found, with whatever number of bound waters that has. Ions and ligands are crossed to fill series, so many of these species would really precipitate, polymerise or react further, or form too slowly to be seen, and none of that is considered.", "series": ["Exchange of hydroxide, oxide or water for C₂H₅NO₂, to give M(IV) with 1 × glycinate, at a net charge of −2", "Exchange of hydroxide, oxide or water for L, with a charge of 0, to give Si(IV) with 1 × L, at a net charge of −2", "Exchange of hydroxide, oxide or water for C₂H₅NO₂, to give Si(IV) with n × glycinate, at a net charge of −2", "Exchange of hydroxide, oxide or water for C₂H₅NO₂, to give Si(IV) with 1 × glycinate, at a net charge of q"], "method": {"solvent": "There are two models of the water, both inside a continuum. The fuller one gives each solute 12 explicit outer waters, beyond any that are bound to its centre. The other has no outer waters. The continuum has no hydrogen bonds, and hydrates small or highly charged ions too weakly, so without outer waters a reaction that neutralises charge is often too favourable by many powers of ten.", "structures": "The learned potential OrbMol-v2, with a cheap continuum and corrections from DFT, searched the number of bound waters, the donors, the protons' places, the shape and the conformation. The lowest forms were then relaxed in B3LYP-D4 by PySCF, in C-PCM water with SMD's radii, with def2-SVP on H to F, def2-TZVP on heavier atoms (less the main groups' f functions), and diffuse functions on N, chalcogens and halogens. They were ranked by their free energy in ωB97M-V, the main method, less 8 kJ/mol for each bound water, which is our estimate of its gain from outer waters. The lowest was given outer waters, as were any close second and any likely form with one or two more bound waters, which may last only among outer ones. The lowest of those was then taken, by that method and the potential's vibrations, or by DFT's own where those were in doubt. It's used in every method. The model with no outer waters uses the form from which that cluster was begun, which needn't be its own lowest. Except under its clusters, a species is described below as it is with no outer waters.", "outer_waters": "The learned potential searched about 250 arrangements of the outer waters on that form, and B3LYP-D4 relaxed the whole of the likeliest cluster in which the solute keeps its protons and ligands. Its vibrations are from one-sided differences of DFT's forces, less the potential's estimate of their anharmonic error. A solute X has the chemical potential of X(H₂O)₁₂, less that of (H₂O)₁₂ at a twelfth of the liquid's concentration. One minimum so stands for the liquid's many arrangements. Bound waters may come off as it relaxes, which leaves more than 12 outer ones, and those further ones are subtracted at water's own chemical potential. The solute's conformation isn't searched again among the waters, so it may keep an inner hydrogen bond that they would really open. A free ligand, or an ion with only water's ligands, usually has the mean of two or three independent searches. Any CCSD(T) value with outer waters is ωB97M-V's, plus what CCSD(T) changes in the reaction without them, in which each proton is for this counted as H₃O⁺ less H₂O. There is none if a species has another form among the waters.", "free_energies": "All methods share the terms for nuclear motion: a rigid rotor with B3LYP-D4's unscaled harmonic vibrations, from differences of its forces, with Grimme's free-rotor entropy for modes under about 100 cm⁻¹. Small imaginary wavenumbers, which waters' nearly free turns often give, count as real. The terms include the spin's multiplicity and the symmetry number, which for a complex and its clusters is that of its donors on the nearest ideal polyhedron, halved if it's chiral and its ligand isn't. A linear complex has the whole molecule's, if that is larger. Other forms, conformers and orbital degeneracy aren't counted. Solutes are at 1 mol/L, and water is the pure liquid.", "energies": "Final energies are single points by PySCF, in the def2-TZVPD basis with density fitting, in SMD's continuum of water at 25 °C, with SMD18's radii for Br and I and at least 2 Å for each metal. Elements past Kr have def2's scalar-relativistic core potentials, and there is no other relativity, no spin–orbit coupling and no counterpoise correction. The second continuum is C-PCM, with 1.2 times the van der Waals radii (1.32 Å for H, and at least 2.4 Å for metals) and no surface tensions. The values in a vacuum are on the same structures. There most ions with two or more negative charges don't bind their last electrons, which only the basis holds in. CCSD(T) is a composite estimate of its basis limit in a vacuum, with ωB97M-V's solvation energy added: Hartree–Fock in quadruple zeta, MP2's correlation extrapolated from triple and quadruple zeta (both by PySCF), and Psi4's DLPNO-CCSD(T) less its local MP2 in triple zeta, with its normal cut-offs, but for a tight one on pairs and looser ones on triples. The bases are jun-cc-pV(n+d)Z for H, B to F and Al to Cl, cc-pwCVnZ for the d block, and aug-cc-pwCVnZ less its highest diffuse shell for the heavier p block, with core potentials from Cu on. The d block's outer cores and the heavier p block's d shells are correlated, and other cores are frozen. On 14 small reactions of ours, the local approximation was 0.014 eV (0.6% of their mean size) from canonical CCSD(T) on average, and at most 0.04 eV (3%), and bound every complex a little too weakly.", "water": "With outer waters, a water molecule's chemical potential is the step from (H₂O)₁₂ to (H₂O)₁₃, by the means of about 16 searches of each. Without them, it's that of one molecule in the continuum, at 55.34 mol/L.", "properties": "Charges, spins and Wiberg's bond orders are of ωB97M-V's orbitals in SMD, in intrinsic atomic orbitals that are built on the free atoms' Hartree–Fock orbitals. The frontier levels are that calculation's too, where the lowest empty one is often a diffuse state, and the dipole is about the centre of mass.", "tests": "Of 464 species that were searched again with twice the starts, 13 came out over 14 kJ/mol lower with outer waters, which is 2.5 powers of ten in a constant, and 13 as much higher. The largest fall was 25 kJ/mol. Of 925 searches of outer waters on ions that had several, 1 ended over 25 kJ/mol above their middle one, or the lower of two. Such a stray is left out, but wouldn't be noticed in a complex with a ligand, which nearly always has only one. In 189 reactions with no outer waters, ωB97M-V/def2-QZVPPD was 2.9 kJ/mol from the main method on average (4.2% of their free energies' mean size). In 189 reactions with no outer waters, ωB97M-V by Psi4 was 0.9 kJ/mol from the main method on average (1.3% of their free energies' mean size).", "runs": "The runs below include those on rival forms, whose warnings needn't apply to the forms that are used."}, "results": [{"model": "with 12 outer waters", "equation": "[SiO₂(OH)₂]²⁻ + C₂H₅NO₂ + H₂O ⇌ [Si(C₂H₄NO₂)(OH)₅]²⁻", "known_error": "We found too few measured constants of this sort to check it. As a rough guide, this is the check of our binding constants. Against 553 binding constants that were measured, or follow from measured constants, ωB97M-V's values with 12 outer waters were 2.5 powers of ten off on average (50% of their mean size), with a mean error of +1.8.", "scatter": "Independent searches of one solute's outer waters scatter by about 6 kJ/mol, which here is a standard deviation of about 1.3 in the value.", "log₁₀ K of exchange": {"ωB97M-V": -7.6, "PBE0-D3(BJ)": -11.2, "r²SCAN-D4": -10.7, "CCSD(T)": -9.1}, "agreement": "The 4 methods agree in sign, and span 3.6, or 47% of ωB97M-V's value. They share the structures and the model of the water, whose errors aren't in that spread."}, {"model": "with no outer waters", "equation": "[SiO₂(OH)₂]²⁻ + C₂H₅NO₂ + H₂O ⇌ [Si(C₂H₄NO₂)(OH)₅]²⁻", "known_error": "We found too few measured constants of this sort to check it. As a rough guide, this is the check of our binding constants. Against 553 binding constants that were measured, or follow from measured constants, ωB97M-V's values with no outer waters were 9.3 powers of ten off on average (185% of their mean size), with a mean error of +9.3.", "log₁₀ K of exchange": {"ωB97M-V": -0.5, "PBE0-D3(BJ)": -1.7, "r²SCAN-D4": -0.7, "LC-ωPBE-D3(BJ)": -1.5, "CCSD(T)": -2.0}, "agreement": "The 5 methods agree in sign, and span 1.5. They share the structures and the model of the water, whose errors aren't in that spread.", "in_another_continuum": {"ωB97M-V in C-PCM": 5.5}}], "free_energy's_parts_kJ_per_mol": {"ωB97M-V energy in a vacuum": -473.3, "ωB97M-V SMD solvation": 390.3, "B3LYP-D4 nuclear motion, with spin and symmetry": 86.0, "total with no outer waters": 2.9, "ωB97M-V change to the model with outer waters": 40.4, "total with 12 outer waters": 43.3}, "species": [{"species": "[SiO₂(OH)₂]²⁻", "spin": "singlet", "coordination_number": 4, "shape": "tetrahedral", "bonds_to_the_centre": [{"donor": "O", "B3LYP-D4_lengths_Å": [1.593, 1.598], "ωB97M-V_bond_orders": [1.0, 1.0]}, {"donor": "OH", "B3LYP-D4_lengths_Å": [1.719, 1.719], "ωB97M-V_bond_orders": [0.59, 0.59]}], "ωB97M-V_charges_e": {"Si": 1.77, "OH, on average": -0.59, "O, on average": -1.3}, "most_positive_proton": {"on": "O", "ωB97M-V_charge_e": 0.391, "B3LYP-D4_bond_length_Å": 0.967}, "ωB97M-V_levels_eV": {"highest filled": -8.659, "lowest empty": 0.927}, "ωB97M-V_dipole_D": 7.81, "ωB97M-V_SMD_solvation_energy_kJ_per_mol": -1032.9, "CCSD_T1_diagnostic": 0.0175, "B3LYP-D4_zero_point_energy_kJ_per_mol": 88.7, "symmetry_number": 2, "searched": {"relaxations by the learned potential": 264, "constitutions ranked by DFT": 9, "forms that DFT began to relax": 7}, "its_clusters_with_outer_waters": [{"hydrogen_bonds_given_to_the_outer_waters": 2, "hydrogen_bonds_taken_from_them": 8, "ωB97M-V_charge_on_them_e": -0.68, "B3LYP-D4_bonds_to_the_centre_Å": {"O": [1.605, 1.613], "OH": [1.678, 1.679]}, "ωB97M-V_chemical_potential_less_that_with_no_outer_waters_kJ_per_mol": -88.7}, {"hydrogen_bonds_given_to_the_outer_waters": 2, "hydrogen_bonds_taken_from_them": 8, "ωB97M-V_charge_on_them_e": -0.65, "B3LYP-D4_bonds_to_the_centre_Å": {"O": [1.605, 1.615], "OH": [1.678, 1.683]}, "ωB97M-V_chemical_potential_less_that_with_no_outer_waters_kJ_per_mol": -84.2}, {"hydrogen_bonds_given_to_the_outer_waters": 2, "hydrogen_bonds_taken_from_them": 8, "ωB97M-V_charge_on_them_e": -0.67, "B3LYP-D4_bonds_to_the_centre_Å": {"O": [1.61, 1.61], "OH": [1.667, 1.688]}, "ωB97M-V_chemical_potential_less_that_with_no_outer_waters_kJ_per_mol": -87.5}]}, {"species": "C₂H₅NO₂", "spin": "singlet", "the_ligands'_movable_protons_are_on": {"amine N": 1}, "most_positive_proton": {"on": "N", "ωB97M-V_charge_e": 0.39, "B3LYP-D4_bond_length_Å": 1.029}, "ωB97M-V_most_negative_donor's_charge_e": -0.76, "ωB97M-V_levels_eV": {"highest filled": -9.966, "lowest empty": 1.012}, "ωB97M-V_dipole_D": 15.44, "ωB97M-V_SMD_solvation_energy_kJ_per_mol": -195.6, "CCSD_T1_diagnostic": 0.016, "B3LYP-D4_zero_point_energy_kJ_per_mol": 213.5, "symmetry_number": 1, "searched": {"relaxations by the learned potential": 264, "constitutions ranked by DFT": 4, "forms that DFT began to relax": 11}, "its_clusters_with_outer_waters": [{"hydrogen_bonds_given_to_the_outer_waters": 3, "hydrogen_bonds_taken_from_them": 3, "ωB97M-V_charge_on_them_e": -0.06, "ωB97M-V_chemical_potential_less_that_with_no_outer_waters_kJ_per_mol": -8.4}, {"hydrogen_bonds_given_to_the_outer_waters": 2, "hydrogen_bonds_taken_from_them": 3, "ωB97M-V_charge_on_them_e": -0.11, "ωB97M-V_chemical_potential_less_that_with_no_outer_waters_kJ_per_mol": -5.4}, {"hydrogen_bonds_given_to_the_outer_waters": 3, "hydrogen_bonds_taken_from_them": 5, "ωB97M-V_charge_on_them_e": -0.12, "ωB97M-V_chemical_potential_less_that_with_no_outer_waters_kJ_per_mol": -6.4}]}, {"species": "[Si(C₂H₄NO₂)(OH)₅]²⁻", "spin": "singlet", "coordination_number": 6, "shape": "octahedral", "opposite_each_other": ["OH and OH", "OH and OH", "OH and amine N of C₂H₄NO₂"], "bonds_to_the_centre": [{"donor": "amine N of C₂H₄NO₂", "B3LYP-D4_lengths_Å": [2.154], "ωB97M-V_bond_orders": [0.31]}, {"donor": "OH", "B3LYP-D4_lengths_Å": [1.765, 1.766, 1.769, 1.775, 1.782], "ωB97M-V_bond_orders": [0.58, 0.57, 0.57, 0.55, 0.55]}], "ωB97M-V_charges_e": {"Si": 1.8, "C₂H₄NO₂": -0.74, "OH, on average": -0.61}, "most_positive_proton": {"on": "O", "ωB97M-V_charge_e": 0.374, "B3LYP-D4_bond_length_Å": 0.966}, "ωB97M-V_levels_eV": {"highest filled": -9.48, "lowest empty": 0.925}, "ωB97M-V_dipole_D": 9.31, "ωB97M-V_SMD_solvation_energy_kJ_per_mol": -869.0, "CCSD_T1_diagnostic": 0.0146, "B3LYP-D4_zero_point_energy_kJ_per_mol": 369.4, "symmetry_number": 4, "searched": {"relaxations by the learned potential": 704, "constitutions ranked by DFT": 35, "forms that DFT began to relax": 21}, "other_forms": [{"form": "[SiO₂(C₂H₄NO₂)(OH)]²⁻", "spin": "singlet", "shape": "tetrahedral", "donors": {"amine N of C₂H₄NO₂": 1, "O": 2, "OH": 1}, "free_energy_above_it_with_no_outer_waters_kJ_per_mol": {"ωB97M-V": 9.6, "PBE0-D3(BJ)": -0.1, "r²SCAN-D4": 10.2, "LC-ωPBE-D3(BJ)": 2.1}}], "B3LYP-D4_harmonic_wavenumbers_cm⁻¹": "45 71 119 160 167 190 210 222 240 268 290 306 339 344 361 384 405 410 434 450 520 552 577 590 615 621 655 662 726 880 896 902 921 932 972 1082 1100 1129 1184 1304 1364 1418 1460 1562 1580 3029 3128 3484 3560 3611 3828 3829 3832 3834", "B3LYP-D4_atoms_Å": "Si 0.000 0.000 0.000; N 0.420 -0.618 2.020; C 1.788 -0.911 2.465; C 2.345 -2.224 1.907; O 3.587 -2.402 2.029; O 1.536 -3.056 1.408; H -0.179 -1.419 2.232; H 0.052 0.157 2.572; H 2.450 -0.086 2.170; H 1.836 -0.992 3.566; O 0.393 1.634 0.593; O 1.708 -0.203 -0.402; O -1.652 0.226 0.609; O -0.284 -1.710 -0.332; O -0.482 0.502 -1.627; H -0.416 2.111 0.819; H 2.199 0.603 -0.197; H -2.171 -0.569 0.430; H 0.300 -2.268 0.215; H 0.277 0.422 -2.219", "its_clusters_with_outer_waters": [{"hydrogen_bonds_given_to_the_outer_waters": 1, "hydrogen_bonds_taken_from_them": 9, "ωB97M-V_charge_on_them_e": -0.73, "B3LYP-D4_bonds_to_the_centre_Å": {"amine N of C₂H₄NO₂": [2.092], "OH": [1.759, 1.767, 1.771, 1.774, 1.781]}, "ωB97M-V_chemical_potential_less_that_with_no_outer_waters_kJ_per_mol": -44.1}], "the_first_cluster's_B3LYP-D4_atoms_Å": "Si 0.000 0.000 0.000; N 0.269 -0.804 1.912; C 1.620 -1.026 2.459; C 2.420 -2.077 1.692; O 3.671 -1.989 1.712; O 1.772 -3.009 1.116; H -0.271 -1.672 1.982; H -0.214 -0.144 2.523; H 2.171 -0.079 2.459; H 1.556 -1.377 3.504; O 0.044 1.586 0.794; O 1.747 0.088 -0.192; O -1.730 -0.092 0.370; O -0.001 -1.657 -0.614; O -0.332 0.651 -1.624; H -0.825 1.945 1.013; H 2.147 0.867 0.220; H -2.118 -0.888 -0.015; H 0.547 -2.243 -0.060; H 0.484 0.699 -2.141; O -5.384 1.405 -1.507; H -4.674 1.652 -0.857; H -6.067 2.085 -1.406; O -0.354 -1.791 -4.976; H 0.277 -2.011 -4.239; H -0.636 -2.648 -5.330; O -1.727 2.934 -2.060; H -2.386 2.610 -2.714; H -1.165 2.133 -1.883; O -2.156 -0.571 -3.196; H -1.614 -1.013 -3.886; H -1.484 -0.160 -2.587; O -3.289 2.069 0.099; H -2.764 1.230 0.224; H -2.777 2.534 -0.601; O 2.354 2.740 1.346; H 2.502 3.428 0.682; H 1.426 2.412 1.174; O 4.788 -2.715 -0.733; H 4.119 -3.373 -1.023; H 4.475 -2.478 0.172; O 2.493 -4.282 -1.221; H 2.245 -3.891 -0.349; H 2.043 -3.699 -1.872; O 1.250 -2.304 -2.859; H 0.714 -2.018 -2.059; H 2.054 -1.735 -2.792; O 3.392 -0.688 -2.152; H 2.780 -0.374 -1.429; H 3.964 -1.350 -1.703; O -3.657 1.665 -3.711; H -4.344 1.593 -3.011; H -3.139 0.826 -3.623; O -0.611 -4.047 2.008; H 0.255 -3.704 1.684; H -1.197 -3.979 1.240"}], "run_times": ["a search by a learned potential (OrbMol-v2, with a cheap continuum), with single points by B3LYP-D4 in C-PCM water in PySCF, 6 runs (3 to 20 atoms): 18 to 170 s each on 8 vCPUs (AMD EPYC, Intel Xeon).", "relaxation of the likeliest forms by B3LYP-D4 in C-PCM water, in PySCF, 5 runs (3 to 13 atoms): 17 to 198 s each on 4 vCPUs (AMD EPYC).", "a search by a learned potential (OrbMol-v2, with a cheap continuum), with single points and forces by B3LYP-D4 in C-PCM water in PySCF, 3 runs (13 to 20 atoms): 115 to 467 s each on 8 vCPUs (AMD EPYC, Intel Xeon).", "vibrations by B3LYP-D4 in C-PCM water, in PySCF, 3 runs (3 to 10 atoms): 5 to 87 s each on 4 vCPUs (AMD EPYC).", "def2-TZVPD single points in PySCF, in four functionals in SMD water, and in ωB97M-V also in C-PCM and a vacuum, 8 runs (3 to 20 atoms): 11 to 686 s each on 4 vCPUs (AMD EPYC, Intel Xeon).", "a search for forms with more bound waters by a learned potential (OrbMol-v2, with a cheap continuum), with single points by B3LYP-D4 in C-PCM water in PySCF (13 atoms): 33 s on 8 vCPUs (AMD EPYC).", "a search of outer waters by a learned potential (OrbMol-v2, with a cheap continuum), 7 runs (43 to 56 atoms): 693 to 1,175 s each on 32 vCPUs (AMD EPYC, Intel Xeon).", "relaxation with outer waters by B3LYP-D4 in C-PCM water, in PySCF, 7 runs (43 to 56 atoms): 357 to 1,036 s each on 16 vCPUs (AMD EPYC, Intel Xeon).", "vibrations with outer waters by B3LYP-D4 in C-PCM water, in PySCF, 8 runs (43 to 56 atoms): 1,447 to 2,478 s each on 32 vCPUs (AMD EPYC).", "def2-TZVPD single points in PySCF, in three functionals in SMD water, 6 runs (43 to 46 atoms): 539 to 579 s each on 16 vCPUs (AMD EPYC).", "relaxation of the likeliest forms by B3LYP-D4 in C-PCM water, in PySCF, 3 runs (17 to 20 atoms): 85 to 474 s each on 8 vCPUs (AMD EPYC, Intel Xeon).", "vibrations by B3LYP-D4 in C-PCM water, in PySCF, 2 runs (14 to 20 atoms): 108 to 325 s each on 16 vCPUs (AMD EPYC, Intel Xeon).", "def2-TZVPD single points in PySCF, in three functionals in SMD water (56 atoms): 753 s on 32 vCPUs (Intel Xeon)."]}